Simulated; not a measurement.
{"formula": "K3VMo3O13·2H2O", "space_group": "C2/m", "property": "electric field gradients and quadrupole couplings", "method": {"name": "r²SCAN", "program": "dft", "known_error": "In our tests on 74 crystals, 83 quadrupole couplings of various elements lay typically 10% from the measured ones, and within 25% four times in five, though small ones can be far off."}, "notes": ["The gradients are for atoms at rest. Vzz is the tensor's principal value of largest size. A coupling is the size of eQVzz/h, for the isotope's tabulated quadrupole moment Q (Stone, IAEA, INDC(NDS)-0833, 2021). A site's number counts its element's sites in the structure's order.", "Our tests had no ²H. Where water or a CH₃, NH₃ or NH₄ group turns, a measured coupling is an average, and can be far smaller.", "The remaining notes are on the crystal's structure and ground state.", "In a chromate or an alkali metal's vanadate, the gap in r²SCAN can be too wide, as four were by 15 to 23% in our tests."], "caution": "Some of these results are doubtful; see the notes after them.", "structure": {"cell": {"a": 14.711, "b": 12.765, "c": 9.295, "beta": 128.56}, "sites": [["K", "2a", 0, 0, 0], ["K", "2d", 0, 0.5, 0.5], ["K", "8j", 0.2143, 0.1943, 0.2712], ["V", "4i", 0.117, 0, 0.4932], ["Mo", "4i", 0.2715, 0, 0.9636], ["Mo", "8j", 0.066, 0.1763, 0.7275], ["O", "4i", 0.059, 0, 0.693], ["O", "4i", 0.1518, 0, 0.3591], ["O", "4i", 0.2359, 0, 0.11], ["O", "4i", 0.2507, 0, 0.7098], ["O", "4i", 0.4201, 0, 0.1048], ["O", "8j", 0.0386, 0.1754, 0.8826], ["O", "8j", 0.0796, 0.306, 0.6946], ["O", "8j", 0.0871, 0.1451, 0.4971], ["O", "8j", 0.1321, 0.3637, 0.3553], ["O", "8j", 0.2272, 0.1418, 0.883], ["H", "8j", 0.0491, 0.3741, 0.2664], ["H", "8j", 0.1655, 0.4156, 0.323]], "relaxed_in": "r²SCAN", "starting_structure": "a measured one from the Crystallography Open Database"}, "values": {"sites": {"K1": {"Vzz_1e21_V_per_m2": 1.58, "asymmetry": 0.81, "isotope": "39K", "quadrupole_coupling_size_MHz": 2.3, "highest_NQR_line_MHz": 1.27}, "K2": {"Vzz_1e21_V_per_m2": 2.26, "asymmetry": 0.83, "isotope": "39K", "quadrupole_coupling_size_MHz": 3.3, "highest_NQR_line_MHz": 1.83}, "K3": {"Vzz_1e21_V_per_m2": 0.77, "asymmetry": 0.8, "isotope": "39K", "quadrupole_coupling_size_MHz": 1.12, "highest_NQR_line_MHz": 0.617}, "V": {"Vzz_1e21_V_per_m2": -3.8, "asymmetry": 0.12, "Vzz_axis": "towards a neighbouring O", "isotope": "51V", "quadrupole_coupling_size_MHz": 4.77, "highest_NQR_line_MHz": 1.02}, "Mo1": {"Vzz_1e21_V_per_m2": 9.93, "asymmetry": 0.1, "isotope": "95Mo", "quadrupole_coupling_size_MHz": 5.28, "highest_NQR_line_MHz": 1.58}, "Mo2": {"Vzz_1e21_V_per_m2": 7.71, "asymmetry": 0.58, "isotope": "95Mo", "quadrupole_coupling_size_MHz": 4.1, "highest_NQR_line_MHz": 1.16}, "O1": {"Vzz_1e21_V_per_m2": -4.54, "asymmetry": 0.21, "isotope": "17O", "quadrupole_coupling_size_MHz": 2.81, "highest_NQR_line_MHz": 0.835}, "O2": {"Vzz_1e21_V_per_m2": 1.8, "asymmetry": 0.26, "isotope": "17O", "quadrupole_coupling_size_MHz": 1.12, "highest_NQR_line_MHz": 0.33}, "O3": {"Vzz_1e21_V_per_m2": 3.01, "asymmetry": 0.69, "isotope": "17O", "quadrupole_coupling_size_MHz": 1.86, "highest_NQR_line_MHz": 0.519}, "O4": {"Vzz_1e21_V_per_m2": -1.59, "asymmetry": 0.38, "isotope": "17O", "quadrupole_coupling_size_MHz": 0.983, "highest_NQR_line_MHz": 0.287}, "O5": {"Vzz_1e21_V_per_m2": 2.11, "asymmetry": 0.86, "isotope": "17O", "quadrupole_coupling_size_MHz": 1.31, "highest_NQR_line_MHz": 0.353}, "O6": {"Vzz_1e21_V_per_m2": 2.61, "asymmetry": 0.29, "isotope": "17O", "quadrupole_coupling_size_MHz": 1.61, "highest_NQR_line_MHz": 0.476}, "O7": {"Vzz_1e21_V_per_m2": 3.5, "asymmetry": 0.35, "isotope": "17O", "quadrupole_coupling_size_MHz": 2.16, "highest_NQR_line_MHz": 0.634}, "O8": {"Vzz_1e21_V_per_m2": -3.49, "asymmetry": 0.32, "isotope": "17O", "quadrupole_coupling_size_MHz": 2.16, "highest_NQR_line_MHz": 0.635}, "O9": {"Vzz_1e21_V_per_m2": -14.2, "asymmetry": 0.8, "isotope": "17O", "quadrupole_coupling_size_MHz": 8.82, "highest_NQR_line_MHz": 2.41}, "O10": {"Vzz_1e21_V_per_m2": -4.36, "asymmetry": 0.84, "isotope": "17O", "quadrupole_coupling_size_MHz": 2.7, "highest_NQR_line_MHz": 0.733}, "H1": {"Vzz_1e21_V_per_m2": 4.16, "asymmetry": 0.1, "isotope": "2H", "quadrupole_coupling_size_MHz": 0.288, "highest_NQR_line_MHz": 0.223}, "H2": {"Vzz_1e21_V_per_m2": 3.59, "asymmetry": 0.13, "isotope": "2H", "quadrupole_coupling_size_MHz": 0.248, "highest_NQR_line_MHz": 0.194}}}, "ground_state": {"method": "r²SCAN", "program": "dft", "energy_above_hull_meV_per_atom": 8, "magnetic_order": "none"}, "notes_on_the_results": {"notes": ["By Löwdin's projections, V's d orbitals hold 3.23 electrons, and dxy + dx²−y² − (dxz + dyz)/2 − dz² is 0.00, with z along the axis of Vzz. These counts move charge from anions to cations, so they compare only between sites with like neighbours, and to about 0.03 electron. A positive imbalance makes Vzz more positive, but uneven p orbitals, which aren't counted, often outweigh it.", "Where the asymmetry is near 1, Vzz's sign and axis say little."]}, "run_times": {"this_property": ["r²SCAN single point with electric field gradients (52 atoms, 60 k-points): 18 s on 16 vCPUs (AMD EPYC).", "r²SCAN single point (52 atoms, 60 k-points): 42 s on 16 vCPUs (AMD EPYC).", "Together these used 16 vCPU-minutes."]}}